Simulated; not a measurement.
{"formula": "SrHgO2", "space_group": "R-3m", "property": "phonon spectrum", "method": {"name": "harmonic phonons by finite displacements in r²SCAN", "program": "The DFT code for the forces and phonopy 4.13 for the interpolation, with our own scripts for the force constants and sums", "known_error": "In our tests of r²SCAN on insulators without moments, the highest optical frequency at Γ, without any longitudinal shift, was typically 1.3% from the measured one (91 crystals) and the entropy at 298 K 1.2% (62), with nine in ten within about 6 and 4%, but one soft polar mode was 30% too low."}, "notes": ["The force constants are from frozen waves at 8 distinct wavevectors, on a superlattice that is at least 15 Å across.", "The LO–TO splitting is from Born charges and ε∞ found by perturbation theory with r²SCAN.", "The optical frequencies at Γ are without the shift of the longitudinal modes.", "The sums over the modes are given whether or not the crystal survives to each temperature, and leave out anharmonicity and thermal expansion.", "An instability between the calculated wavevectors could be missed, as could a weak one to a uniform strain.", "The Debye temperature is that of a Debye spectrum with the same mean frequency, and can lie far from the usual one, which rests on the sound waves.", "The dispersion's lines are in the reciprocal axes of the conventional cell, and run from Γ up to the wave that doubles the primitive cell. A point with * is interpolated, which is least sure for the lowest branches, and can make a real mode imaginary. At ζ = 0 the longitudinal modes have their shift for that direction.", "Wavevectors q are in the reciprocal axes of the conventional cell.", "The values leave out spin–orbit coupling.", "The remaining notes are on the crystal's structure and ground state.", "A measured crystal that otherwise matches it is reported with a distortion to a lower symmetry, which the calculated one lacks.", "The gap in r²SCAN is typically 20 to 30% too narrow, by our tests."], "structure": {"cell": {"a": 3.833, "c": 19.06}, "sites": [["Sr", "3a", 0, 0, 0], ["Hg", "3b", 0, 0, 0.5], ["O", "6c", 0, 0, 0.3969]], "relaxed_in": "r²SCAN", "starting_structure": "a calculated one from the Materials Project"}, "values": {"has_imaginary_modes": false, "highest_frequency_cm-1": 722, "optical_frequencies_at_gamma_cm-1": [94, 94, 173, 232, 232, 272, 272, 612, 656], "highest_longitudinal_frequency_at_gamma_cm-1": 721, "frequencies_at_zone_boundary_cm-1": {"q = (0, 0, 3/2)": [19, 19, 59, 59, 109, 171, 227, 227, 281, 281, 655, 722], "q = (0, 1/2, 1)": [40, 47, 74, 116, 121, 194, 235, 280, 301, 325, 626, 634], "q = (1/2, 0, 1/2)": [57, 63, 89, 95, 109, 199, 236, 261, 285, 353, 623, 637]}, "dispersion_cm-1": {"(ζ, 0, 0)": {"ζ = 0": [0, 0, 0, 94, 99, 173, 232, 232, 272, 363, 612, 656], "ζ = 3/8*": [47, 54, 65, 103, 130, 184, 235, 259, 282, 356, 624, 634], "ζ = 3/4": [50, 57, 71, 86, 138, 147, 233, 264, 282, 322, 630, 672], "ζ = 9/8*": [31, 48, 74, 80, 92, 170, 228, 255, 279, 287, 645, 701], "ζ = 3/2": [40, 47, 74, 116, 121, 194, 235, 280, 301, 325, 626, 634]}, "(ζ, ζ, 0)": {"ζ = 0": [0, 0, 0, 94, 99, 173, 232, 232, 272, 363, 612, 656], "ζ = 1/6*": [36, 51, 58, 111, 144, 152, 239, 249, 281, 358, 622, 638], "ζ = 1/4": [47, 62, 70, 118, 141, 178, 250, 255, 290, 349, 626, 629], "ζ = 1/3*": [49, 61, 81, 106, 167, 171, 245, 276, 297, 334, 621, 633], "ζ = 1/2": [40, 47, 74, 116, 121, 194, 235, 280, 301, 325, 626, 634]}, "(0, 0, ζ)": {"ζ = 0": [0, 0, 0, 94, 94, 202, 232, 232, 272, 272, 656, 721], "ζ = 3/8*": [1, 1, 36, 90, 90, 199, 231, 231, 273, 273, 656, 721], "ζ = 3/4*": [7, 7, 70, 79, 79, 190, 230, 230, 276, 276, 656, 722], "ζ = 9/8*": [15, 15, 66, 66, 97, 178, 228, 228, 280, 280, 655, 722], "ζ = 3/2": [19, 19, 59, 59, 109, 171, 227, 227, 281, 281, 655, 722]}}, "density_of_states": {"bin_width_cm-1": 40, "percent_of_modes": [3, 20, 12, 9, 6, 6, 10, 10, 7, 0, 0, 0, 0, 0, 0, 12, 4, 1, 0]}, "mean_frequency_cm-1": 248, "mean_frequency_by_element_cm-1": {"Sr": 140, "Hg": 90, "O": 380}, "debye_temperature_of_the_mean_frequency_K": 475, "widest_gap_cm-1": 249, "branch_groups": [{"branches": 6, "range_cm-1": [0, 202], "kinetic_energy_percent": {"Hg": 48, "Sr": 46}}, {"branches": 4, "range_cm-1": [227, 363], "kinetic_energy_percent": {"O": 93}}, {"branches": 2, "range_cm-1": [612, 722], "kinetic_energy_percent": {"O": 94}}], "zero_point_energy_meV_per_atom": 46.1, "vibrational_free_energy_meV_per_atom": {"50 K": 45, "100 K": 41, "200 K": 22, "298 K": -5, "600 K": -130, "1000 K": -353}, "vibrational_entropy_J_per_K_mol_atoms": {"50 K": 5.0, "100 K": 12.0, "200 K": 23.1, "298 K": 31.1, "600 K": 47.0, "1000 K": 59.4}, "isochoric_heat_capacity_J_per_K_mol_atoms": {"50 K": 7.4, "100 K": 13.0, "200 K": 18.8, "298 K": 21.3, "600 K": 23.8, "1000 K": 24.5}, "isochoric_specific_heat_at_298_K_J_per_g_K": 0.267, "mean_on_site_force_constant_N_per_m": {"Sr": 119, "Hg": 255, "O": 168}, "rms_displacement_along_one_axis_at_298_K_Å": {"Sr": 0.109, "Hg": 0.117, "O": 0.122}, "rms_displacement_along_one_axis_at_0_K_Å": {"Sr": 0.042, "Hg": 0.038, "O": 0.062}, "rms_displacement_by_axis_at_298_K_Å": {"Sr": {"c": 0.103, "perpendicular to c": 0.112}, "Hg": {"c": 0.089, "perpendicular to c": 0.129}, "O": {"c": 0.094, "perpendicular to c": 0.134}}}, "ground_state": {"method": "r²SCAN", "program": "dft", "energy_above_hull_meV_per_atom": 0, "magnetic_order": "none"}, "notes_on_the_results": {"notes": ["The zone's boundary is listed only where a wave doubles the cell. The softest mode there has 72% of its kinetic energy on Sr and 28% on O, and moves the atoms mostly perpendicular to c."]}, "run_times": {"this_property": ["r²SCAN single point, 19 runs: from 8 s (4 atoms, 256 k-points) to 23 s (8 atoms, 128 k-points) on 4 vCPUs (AMD EPYC), summing to 5.6 min.", "r²SCAN single point, 15 runs (16 atoms, 64 k-points): 11 to 17 s each on 16 vCPUs (AMD EPYC), summing to 3.3 min.", "r²SCAN DFPT permittivity and Born charges with their ground state (4 atoms, 108 k-points, further k-points of its own for the field's response): 10 s on 4 vCPUs (AMD EPYC).", "phonopy, phonon spectrum and thermal properties from given force constants (4 atoms): 2 s on 4 vCPUs (Intel Xeon).", "phonopy, phonon density of states from given force constants (4 atoms): 2 s on 4 vCPUs (Intel Xeon).", "phonopy, phonon dispersion from given force constants (4 atoms): 1 s on 4 vCPUs (Intel Xeon).", "Together these used 77 vCPU-minutes."]}}